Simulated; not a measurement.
{"step": "SiH2I* → SiHI* + H*", "face": "NiSi(111)", "about": "Part of a network of reactions for the thermal atomic layer deposition of NiSi on itself. The slab was cut from the crystal at rev-vdW-DF2's lattice (a = 5.156, b = 3.364, c = 5.600 Å), and is 8.2 Å thick, with its lowest 57% of atoms held and Ni and Si outermost. In rev-vdW-DF2 it had the lowest surface energy, by only 1 to 3%, of 39 endings of 9 low-index faces that aren't polar, each in its smallest cell, at chemical potentials midway between those of the film's equilibria with its two neighbouring solids. In rev-vdW-DF2's tests of this slab with Cl, CO and an adatom, a finer k-mesh than the energies' moved an energy of adsorption by up to 0.01 eV (0.8%), a wider cell (where the site was the same) by 0.009 eV (0.7%), and more held layers by 0.03 eV (2.3%), where the percentages are of those energies' mean size.", "method": "Plane-wave PAW DFT in our DFT code. rev-vdW-DF2 made the structures and vibrations, from starts that learned potentials proposed, and r²SCAN+rVV10, optB88-vdW and RPBE are single points on those structures. optB88-vdW is close kin to rev-vdW-DF2, so their agreement shows little, and RPBE has no dispersion, so it binds large fragments too weakly. A star marks what is adsorbed. Each fragment is alone in its cell on a clean face, where a film that grows is crowded and rough. Energies are electronic, with no zero-point energy unless they say so. The slab is Ni42Si48, with its lowest 51 atoms held, in a cell of 1.16 nm² by 25 Å, with a dipole correction. Its k-mesh is 2×2 shifted for structures and 3×3 shifted for energies, which are extrapolated from a Gaussian smearing of 0.2 eV. Each energy had a search for lower electronic states. rev-vdW-DF2's also tested for a magnet, and the other methods have spin only where it found one. Wavenumbers are with the slab held still, so by the reduced mass the stretch of a bond to one of its atoms is too low, by up to about half where that atom is much the lighter. Reactants and products are each at their lowest found, and apart, from runs that aren't among those timed here. Atoms count as bonded within 1.22 times the sum of their covalent radii plus 0.1 Å, and hollows of different stacking aren't told apart.", "search": "The learned potential PET-MAD began 18 scans and 40 guesses with the bonds half made, and refined the lowest, which it also tried at 24 other places. Another learned potential climbed from 32 copies of the lowest tops. DFT tried 3 of the lowest paths, and a lower one may exist. Moves between sites and conformers are taken to be faster than the step. One calculator jumped between all these structures, which is the likely cause of any warning on its trajectory's energy.", "known_errors": ["Against 15 barriers of small molecules on Ru, Rh, Ir and NiAl, derived from measurements (three are those of functionals that match molecular beams, one of them RPBE), the mean absolute error was 0.41 eV (46% of the mean size) in rev-vdW-DF2, 0.50 (55%) in r²SCAN+rVV10, 0.35 (39%) in optB88-vdW and 0.16 (18%) in RPBE. On average rev-vdW-DF2 put the 7 from the gas 0.56 eV (77%) too low, the 5 splittings on the surface 0.29 eV (31%) too low and the 3 recombinations 0.28 eV (22%) too high. In rev-vdW-DF2, 29 differences between them of over 0.2 eV (0.87 on average) were 58% off, and 86% had the right sign. So rev-vdW-DF2 missed our pass mark (0.2 eV and 25%, with differences under 50% off and 85% right in sign). RPBE met it. Trends between faces are barely tested. No measured case had a halogen, a precursor or a large ligand, or was on Mo or a silicide.", "A random 162 steps were searched again on PET-MAD alone, about three times as hard and from another seed. In rev-vdW-DF2 its top was over 0.1 eV lower (about 14% of a typical barrier) in 24, and that much higher in 11. Only 10 of the lower ones were converged saddles that lead to the products, and those were at most 0.5 eV lower.", "As a test of the program alone, VASP made r²SCAN+rVV10 single points on the same structures for 1099 steps of smaller fragments without spin. Its barriers differed from our DFT code's by a mean 0.004 eV (0.6% of their mean size), and by at most 0.03."], "outcome": "The top is a saddle that was converged on DFT's forces, with a negative curvature along its mode. DFT relaxations from its two sides gave the structures before and after it. Those could stop at 0.05 eV/Å, so either may be a shelf and no true minimum.", "top_above_the_reactants_eV": {"rev-vdW-DF2": 0.46, "r²SCAN+rVV10": 0.36, "optB88-vdW": 0.62, "RPBE": 0.66, "range": "0.30 eV, 57% of their mean size (0.26 eV without RPBE)"}, "reaction_energy_eV": {"rev-vdW-DF2": -0.54, "r²SCAN+rVV10": -0.66, "optB88-vdW": -0.49, "RPBE": -0.52, "range": "0.17 eV, 31% of their mean size (0.17 eV without RPBE)", "signs": "agree"}, "rates": {"about": "By transition-state theory, at kT/h over the highest in free energy of the top and the two sides, with no tunnelling, diffusion or count of equivalent paths. Where two fragments meet, a constant is per site, and is to be multiplied by both coverages. The adsorbate's atoms vibrate harmonically on a rigid slab, with imaginary modes and those under 50 cm⁻¹ raised to that, which understates the entropy of what is loosely bound.", "°C": [200, 300, 400], "forward": {"rev-vdW-DF2_zero_point_change_to_the_top_eV": -0.08, "rev-vdW-DF2_prefactor_over_the_top_at_300_°C_per_s": "3.7e+12", "log10_rate_constant_per_s": {"rev-vdW-DF2": [8.4, 9.2, 9.8], "r²SCAN+rVV10": [9.5, 10.1, 10.5], "optB88-vdW": [6.8, 7.9, 8.6], "RPBE": [6.4, 7.5, 8.3], "range": [3.1, 2.6, 2.2], "range_without_RPBE": [2.7, 2.2, 1.9]}}, "backward": {"rev-vdW-DF2_zero_point_change_to_the_top_eV": -0.06, "rev-vdW-DF2_prefactor_over_the_top_at_300_°C_per_s": "1.0e+13", "log10_rate_constant_per_s": {"rev-vdW-DF2": [2.9, 4.7, 6.0], "r²SCAN+rVV10": [2.8, 4.6, 5.9], "optB88-vdW": [1.8, 3.8, 5.2], "RPBE": [1.1, 3.2, 4.7], "range": [1.8, 1.5, 1.3], "range_without_RPBE": [1.1, 0.9, 0.8]}}}, "in_rev-vdW-DF2": {"apart": {"SiH2I*": "Si to 1 Si", "H*": "H to 1 Si", "SiHI*": "Si to 2 Si"}, "along_the_path": {"before": {"eV_against_the_top_on_the_structures_mesh": -0.16, "parting_Si1–H2_Å": 1.61, "bonded": "Si to 1 Ni and 1 Si; H to 1 Ni; I to 1 Si"}, "top": {"eV_against_the_top_on_the_structures_mesh": 0.0, "parting_Si1–H2_Å": 2.11, "bonded": "Si to 1 Ni and 1 Si; H to 1 Ni; I to 1 Si"}, "after": {"eV_against_the_top_on_the_structures_mesh": -0.74, "parting_Si1–H2_Å": 3.92, "bonded": "Si to 1 Ni and 1 Si; H to 1 Si; I to 1 Si"}}, "at_the_top": {"bonds_to_the_slab_Å": {"Si1–Ni(s)": [2.23], "Si1–Si(s)": [2.29], "H2–Ni(s)": [1.55], "I4–Si(s)": [2.88]}, "own_bonds_Å": {"Si1–H3": 1.49, "Si1–I4": 2.62}, "bader_charge_e": -0.14, "bader_charges_e": {"Si1": 1.02, "H2": -0.18, "H3": -0.61, "I4": -0.36}, "work_function_eV": {"clean": 4.92, "with_it": 4.61}, "d_band_centre_of_the_bonded_atoms_when_clean_eV": -2.02, "largest_move_of_a_slab_atom_Å": 0.39, "wavenumbers_cm-1": "620i 26 47 77 201 277 338 435 528 680 1651 2131", "structure_Å": "Si1 0.00 0.00 1.52; H2 -1.41 1.56 1.30; H3 -0.62 -0.46 2.80; I4 2.35 0.65 2.47; Si(s) 0.32 -1.45 -0.23; Ni(s) -1.22 0.93 -0.10; Si(s) 3.53 -0.12 -0.04"}}, "run_times": ["a search for a fragment's poses with the learned potential PET-MAD (94 atoms): 169 s on 16 vCPUs (AMD EPYC).", "a search for a step's saddles with the learned potential PET-MAD (94 atoms): 1,042 s on 16 vCPUs (AMD EPYC).", "rev-vdW-DF2 search for a saddle and its ends in our DFT code, with the learned potential PET-MAD choosing the steps, 2 runs (94 atoms): 302 to 571 s each on 16 vCPUs (AMD EPYC).", "rev-vdW-DF2 relaxation of a slab in our DFT code (90 atoms): 40 s on 16 vCPUs (AMD EPYC).", "rev-vdW-DF2 single point on a slab in our DFT code, with a search for lower electronic states, 3 runs (90 to 94 atoms): 27 to 278 s each on 16 vCPUs (AMD EPYC).", "r²SCAN+rVV10 single point on a slab in our DFT code, with a search for lower electronic states, 2 runs (90 to 94 atoms): 126 to 228 s each on 16 vCPUs (AMD EPYC, Intel Xeon).", "optB88-vdW single point on a slab in our DFT code, with a search for lower electronic states, 2 runs (90 to 94 atoms): 44 to 60 s each on 16 vCPUs (AMD EPYC).", "RPBE single point on a slab in our DFT code, with a search for lower electronic states, 2 runs (90 to 94 atoms): 29 to 134 s each on 16 vCPUs (AMD EPYC, Intel Xeon).", "searches for saddles and their ends with a learned potential, and not DFT (94 atoms): 18 s on one shared H100.", "rev-vdW-DF2 force constants of an adsorbate by finite differences in our DFT code (94 atoms): 394 s on 16 vCPUs (Intel Xeon)."]}